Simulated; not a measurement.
{"formula": "CeNiPuO6", "space_group": "P-31c", "property": "magnetic ordering temperature, exchange couplings and magnons", "method": {"name": "r²SCAN+U (U = 1 eV on Ce, 2.4 eV on Ni and 1 eV on Pu) fit to collinear orders' energies, with a classical Monte Carlo", "program": "The DFT code and UppASD 6.0.2", "known_error": "On oxides and fluorides with a U it was mostly too low, and came within a quarter of the measured ordering temperature for 7 of 9 in our first test but only 1 of 11 in a second, where it gave 0.1 to 2 times the measured one, and it was far too high for a ferromagnetic iodide."}, "notes": ["These values belong to the calculated collinear order, which may well not be the real one, and another order would have others.", "The couplings are from the energies of collinear orders, with the relaxed crystal held. 15 runs were made, in cells of up to 36 atoms. The k-meshes have 24 to 48 points.", "The Curie–Weiss temperature is much rougher than an ordering temperature, and can have the wrong sign where couplings compete.", "With the same couplings, quantum spins S would have mean-field and Curie–Weiss temperatures (S + 1)/S times as large as these classical ones.", "With a U the couplings and magnons may still be too strong. Classical spins order too low, which can hide that in the temperature.", "The remaining notes are on the crystal's structure and ground state.", "In our tests on oxides, the gap in r²SCAN with a U missed measured ones by 0.5 eV on average, and was about as often too wide as too narrow.", "With spin–orbit coupling a gap in r²SCAN+U is usually too narrow, so it needn't be nearer the real one than the gap without.", "r²SCAN+U can choose the wrong magnetic order, or give one to a crystal that really has none."], "caution": "Some of these results are doubtful; see the notes after them.", "structure": {"cell": {"a": 5.249, "c": 10.065}, "sites": [["Ce", "2b", 0, 0, 0], ["Ni", "2c", "1/3", "2/3", 0.25], ["Pu", "2d", "2/3", "1/3", 0.25], ["O", "12i", 0.0002, 0.3472, 0.636]], "relaxed_in": "r²SCAN+U (U = 1 eV on Ce, 2.4 eV on Ni and 1 eV on Pu)", "starting_structure": "a calculated one from the Alexandria database"}, "values": {"neel_temperature_K": null}, "ground_state": {"method": "r²SCAN+U", "program": "dft", "energy_above_hull_meV_per_atom": 164, "magnetic_order": "antiferromagnetic"}, "notes_on_the_results": {"notes": ["The fit is too poor for any of the figures below to be given as a value. Such a misfit comes from couplings of more than two spins, from orbitals that are filled differently in different orders, or from longer couplings than could be fitted.", "They are fitted to E = −Σ J e·e over pairs of unit vectors, so a positive J favours parallel spins. There are 7 couplings, out to 6.1 Å, which take in those of longer bonds. Of the couplings, 3 are too small to tell from none, and taken as none. The fit misses the energies by 0.47 meV per spin, where those energies span 3.5 meV per spin. The spins are Ni 2.0 and Pu 2.0 μB, by the orders' net moments. Spin–orbit coupling is left out, and the functional describes the f moments of Pu badly, so what follows may be far from the truth.", "The chief couplings in meV, each with the first atom's number of such neighbours and how their spins lie: Ni–Pu −0.75 (3 at 3.03 Å, opposed), +0.43 (2 at 5.03 Å, parallel); Pu–Pu +0.59 (6 at 5.25 Å, parallel), +0.25 (6 at 5.87 Å, opposed).", "All of one atom's couplings add up to: Ni +3.13, Pu +5.17 meV. In such a sum each counts as positive where it favours this order. In the model, parallel spins lie 1.5 meV per spin above this order, with the structure held.", "Cooled in UppASD, the model ends in a spiral or canted state, 0.02 meV per spin below this order. That gain is 1.1% of the cooled state's energy. In that state the Ni–Pu pairs at 5.03 Å that are parallel in this order have a mean cosine of +0.56, and the Pu–Pu pairs at 5.87 Å that are opposed in this order have a mean cosine of −0.27. The gain is under twice what the fit misses its own energies by, so it doesn't show which state is really lower.", "In a classical Monte Carlo (UppASD) the cooled state orders at 14 K, against 21 K in mean field. That state isn't the collinear order that was calculated. The Curie–Weiss temperature is +4.4 K for these classical spins.", "The remaining notes are on the crystal's structure and ground state.", "The ground state's moments on plutonium are the spins alone, without the orbital moments that spin–orbit coupling brings. The real moments on plutonium, and their order, may be quite different, or they may vanish."]}, "run_times": {"this_property": ["r²SCAN+U single point, 6 runs (18 atoms, 48 k-points, spin-polarised): 70 s to 1.8 min each on 4 vCPUs (Intel Xeon), summing to 9.3 min.", "r²SCAN+U single point, 9 runs (36 atoms, 24 k-points, spin-polarised): 35 s to 1.8 min each on 16 vCPUs, summing to 11 min.", "UppASD, classical Heisenberg Monte Carlo temperature scan with the model's ground state (4 spins and 22 couplings per cell, supercells of some thousands of spins): 36 s on 16 vCPUs (Intel Xeon).", "Together these used 3.8 vCPU-hours."]}}